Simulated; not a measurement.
{"formula": "Ag2HgGeS4", "space_group": "Pc", "property": "point defect", "of": {"defect": "Ge on Hg's site"}, "method": {"name": "HSE06 supercell at one k-point, with the atoms held where r²SCAN left them after a search in PBEsol, and corrected for its size", "program": "VASP 6.6.1, with our DFT code for the band gap and the permittivities, and pydefect 0.10.1 for the correction", "known_error": "This sort of defect wasn't checked systematically, but donors' levels deeper than 0.1 eV were 0.3 eV from measured ones on average, and anion vacancies' 0.5 eV."}, "notes": ["Charges from +2 to 0 were calculated, in a supercell of 48 atoms whose images lie 9.6 Å apart. There, at one mean-value k-point, away from Γ, VASP relaxed nine defect structures with PBEsol, and then, with r²SCAN, the best at each charge that the defect held. A relaxation stops, often at its first step in the second functional, once it is predicted to gain under 4 meV more in the first or 8 meV in the second, and that gain is counted. One that runs out of steps may have up to 50 meV left. The size correction (after Kumagai and Oba) uses a static permittivity of 12.0 to 13.4 by axis.", "The remaining notes are on the crystal's structure and ground state.", "r²SCAN puts Cu's and Ag's filled d levels too high, so such a compound's gap is typically 0.6 to 1.1 eV too narrow, and can close."], "caution": "Some of these results are doubtful; see the notes after them.", "structure": {"cell": {"a": 6.661, "b": 6.928, "c": 10.405, "beta": 129.46}, "sites": [["Ag", "2a", 0, 0.1512, 0], ["Ag", "2a", 0.2283, 0.317, 0.7537], ["Hg", "2a", 0.7211, 0.3116, 0.2383], ["Ge", "2a", 0.491, 0.1822, 0.4975], ["S", "2a", 0.1596, 0.1835, 0.5001], ["S", "2a", 0.3676, 0.3322, 0.267], ["S", "2a", 0.6081, 0.1179, 0.9922], ["S", "2a", 0.8278, 0.3295, 0.7285]], "relaxed_in": "r²SCAN", "starting_structure": "a calculated one from the Materials Project"}, "values": {"host_band_gap_eV": 1.54, "stable_charges": [2, 0], "further_charges_may_be_stable": true, "transition_levels": [{"charges": "+2/0", "above_valence_band_eV": 0.86, "below_conduction_band_eV": 0.68}]}, "ground_state": {"method": "r²SCAN", "program": "our DFT code", "energy_above_hull_meV_per_atom": 0, "magnetic_order": "none"}, "notes_on_the_results": {"notes": ["VASP then ran HSE06 on three of the defect's structures and on the perfect cell, with the atoms held. Those are the states that were stable in r²SCAN or might become so, and the hybrid hasn't tested any other charge. The valence-band top is the perfect cell's highest level, moved by r²SCAN's step from its k-point to the true top, and the gap of 1.5 eV is HSE06's by our DFT code. These values leave out spin–orbit coupling, which narrows the ground state's gap by 0.02 eV.", "As the Fermi level rises through the gap, the defect's charge goes from +2 to 0. (+2/0) lies 0.86 eV above the valence-band top and 0.68 eV below the conduction-band bottom. It takes more than one electron at once, but there the charge +1 lies 0.09 eV higher, so near that a negative U isn't shown. No negative state was found to be stable in the gap.", "Counting from the valence-band top, the study from r²SCAN's energies, in the same gap, has (+2/0) at 0.84 eV.", "At a charge of +2, it has 4 S at 2.27 to 2.32 Å, where Hg had 4 S at 2.54 to 2.61 Å. At a charge of 0, it has 4 S at 2.51 to 2.68 Å, where Hg had 4 S at 2.54 to 2.61 Å.", "No run was made at a negative charge, since the search stops where PBEsol shows no level of the defect's own for more electrons, so such a state isn't ruled out. Not every starting structure settled in the search for a distortion that traps an electron at a charge of +2, so a lower state at a charge of +1 may have been missed.", "Places off the site weren't searched at a charge of +2, and so small an ion may lie lower at one. Only the nearest neighbours are listed, so longer bonds may be left out."]}, "run_times": {"this_property": ["Our DFT code, HSE06 single point with band energies (16 atoms, 54 k-points, bands at 1 k-point): 2.2 min on 32 vCPUs (AMD EPYC).", "Our DFT code, r²SCAN single point with band energies (16 atoms, 54 k-points, bands at 4 k-points): 20 s on 4 vCPUs (AMD EPYC 9R45).", "Our DFT code, r²SCAN DFPT Γ-point phonons, permittivity and Born charges with their ground state (16 atoms, 72 k-points, 294-point k-mesh for the density and further k-points of its own for the field's response): 9.4 min on 16 vCPUs (Intel Xeon).", "pydefect, finite-size charge corrections, 11 runs: 2 to 3 s each on 4 vCPUs (AMD EPYC), summing to 24 s.", "Its runs, timed or not, include those on the perfect crystal, and the semilocal search for the defect's structures."]}}